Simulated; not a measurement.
{"formula": "YSc2Ag4Si4", "space_group": "Immm", "property": "orbital make-up of the electronic states", "method": {"name": "r²SCAN, with Löwdin's projections of the states", "program": "our DFT code", "known_error": "In our tests on 61 crystals, our DFT code and VASP agreed within 0.05 eV on a centre and 1 point on a share nine times in ten, but another choice of orbitals often changes a share by 10 to 60% of itself, and typically moves a centre by 0.1 eV, or by 0.3 for an early metal's d and 0.7 for a metal's p."}, "notes": ["Our DFT code projects the states on free atoms' orbitals, made orthogonal by Löwdin's method, and our own script averages over energy, so counts and shares are approximate.", "A shell's centre is the mean energy of the middle 80% of its filled states, over all its element's atoms, and its marks are the means around their 10% and 90% points. Its count includes its share of the bonds, so a formally empty shell has one too.", "Energies are from the Fermi level, and states are counted down to −12 eV, or −17 for Y 4d, Sc 3d and Si 3p. A shell may have gaps between its marks, so its centre is a mean and needn't be a level. Weight in a distant band can pull a mark far out, and the centre too.", "Densities of states are of both spins, and are converged to about 5%, except beside narrow peaks and in dips. Those at the Fermi level are averaged over about 0.1 eV, so beside a steep edge they take in its tail.", "The rest of the states lies in shells that aren't named, such as most elements' outer s, or in no orbital, as between the atoms. Most metals' empty p shells aren't projected on, so their neighbours' counts and shares take in part of that weight.", "The d shells of Y and Sc are wide enough to take in part of the neighbours' states, so their weight in the filled states and at the Fermi level can be too high."], "structure": {"cell": {"a": 4.098, "b": 7.019, "c": 13.762}, "sites": [["Y", "2a", 0, 0, 0], ["Sc", "4j", 0.5, 0, 0.3777], ["Ag", "8l", 0, 0.3006, 0.3301], ["Si", "4h", 0, 0.1707, 0.5], ["Si", "4i", 0, 0, 0.2214]], "relaxed_in": "r²SCAN", "starting_structure": "a calculated one from the Open Quantum Materials Database"}, "values": {"filled_shells": {"Y 4d": {"electrons_per_atom": 2.2, "centre_eV": -2.47, "lower_mark_eV": -7.2, "upper_mark_eV": -0.4}, "Sc 3d": {"electrons_per_atom": 1.9, "centre_eV": -2.15, "lower_mark_eV": -6.8, "upper_mark_eV": -0.4}, "Ag 4d": {"electrons_per_atom": 9.7, "centre_eV": -5.84, "lower_mark_eV": -6.8, "upper_mark_eV": -4.3}, "Si 3p": {"electrons_per_atom": 3.4, "centre_eV": -3.22, "lower_mark_eV": -6.7, "upper_mark_eV": -0.9}}, "states_at_the_fermi_level_per_eV_per_atom": 0.23, "mean_states_per_eV_per_atom_in_ranges_from_the_fermi_level": {"−1.5 to 0 eV": 0.43, "−0.3 to 0 eV": 0.28, "0 to 0.3 eV": 0.2, "0 to 1.5 eV": 0.4}, "shares_at_the_fermi_level_percent": {"Sc 3d": 34, "Si 3p": 27, "Y 4d": 20, "Ag 4d": 9, "the rest": 9}, "states_at_the_fermi_level_per_eV_per_atom_of_its_element": {"Y 4d": 0.5, "Sc 3d": 0.43, "Ag 4d": 0.055, "Si 3p": 0.17}}, "ground_state": {"method": "r²SCAN", "program": "our DFT code", "energy_above_hull_meV_per_atom": 33, "magnetic_order": "none"}, "notes_on_the_results": {"notes": ["Within 1.5 eV of the Fermi level the density of states, per eV and atom and averaged over about 0.1 eV, is highest (0.78) at +1.05 eV. Within 1.5 eV of the Fermi level it is lowest (0.18) at +0.45 eV."]}, "run_times": {"this_property": ["Our DFT code, r²SCAN single point with density of states (11 atoms, 9×9×9 k-mesh, 17×17×17 k-mesh for the density of states): 62 s on 16 vCPUs (AMD EPYC)."]}}